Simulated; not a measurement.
{"material": "amorphous Zn₇₅Si₂₅ oxide", "nominal_atomic_percent": {"O": 55.56, "Si": 11.11, "Zn": 33.33}, "how_its_cells_were_made": "The learned potential PET-MAD-S 1.6 cooled 6 melts of about 99 atoms (starting temperature 3300 to 3900 K) at 72 to 260 K/ps, with its pressure corrected to DFT's, to 45% of their starting temperature, and then to 300 K in a few ps. VASP, in r²SCAN+rVV10 without spin, then relaxed each glass's atoms and volume at 0 K. Springs kept the hot anions from pairing. So fast a quench leaves more disorder than a real glass has, and the composition may really crystallise or unmix.", "cell": "Number 3 of 6. One cell's values scatter about the glass's.", "atoms_in_the_cell": {"O": 55, "Si": 11, "Zn": 33}, "structure": {"method": "A learned potential's quench, last relaxed in r²SCAN+rVV10 by our DFT code.", "cubic_cell_side_angstrom": 10.71, "positions_angstrom": {"O": [[7.87, 6.34, 3.09], [7.12, 1.32, 4.38], [6.61, 9.64, 3.38], [2.7, 2.45, 6.85], [1.58, 1.5, 3.74], [0.68, 2.04, 1.31], [3.26, 5.1, 7.65], [8.41, 6.72, 5.77], [10.33, 3.86, 10.24], [1.25, 9.71, 4.67], [7.41, 0.89, 0.69], [0.12, 3.11, 7.17], [6.68, 2.09, 9.36], [2.24, 4.75, 10.12], [5.99, 6.78, 4.96], [7.92, 7.55, 9.0], [9.31, 1.46, 9.76], [5.62, 2.95, 7.11], [5.29, 3.77, 1.52], [7.62, 9.83, 5.89], [4.38, 6.19, 9.91], [7.23, 5.49, 10.54], [1.95, 7.84, 1.12], [8.27, 3.44, 1.93], [4.89, 8.99, 0.15], [2.21, 8.43, 9.3], [4.24, 1.18, 8.57], [4.4, 0.17, 5.42], [0.59, 6.11, 8.15], [5.15, 8.59, 7.84], [7.25, 4.46, 4.89], [1.38, 7.2, 3.87], [7.63, 10.23, 9.01], [4.16, 0.97, 2.38], [2.3, 10.59, 7.39], [10.32, 8.55, 7.25], [1.08, 4.89, 2.98], [4.55, 3.62, 9.45], [2.0, 10.4, 0.48], [3.56, 8.6, 3.61], [5.11, 6.82, 2.12], [2.68, 8.07, 6.09], [1.63, 1.67, 9.23], [3.14, 5.38, 4.67], [9.86, 2.88, 4.55], [4.37, 2.87, 4.71], [7.77, 8.59, 0.92], [0.63, 5.36, 5.62], [8.72, 5.08, 8.28], [8.41, 2.56, 6.88], [6.32, 5.67, 7.89], [9.01, 10.46, 3.48], [10.01, 6.41, 0.75], [10.65, 9.25, 10.41], [10.23, 0.78, 5.99]], "Si": [[7.64, 10.46, 4.44], [2.22, 8.46, 4.57], [3.6, 4.95, 9.24], [5.27, 2.44, 8.61], [2.66, 1.33, 8.03], [1.53, 8.94, 10.68], [7.77, 0.91, 9.78], [7.52, 5.94, 8.98], [7.47, 6.07, 4.65], [9.85, 2.35, 6.13], [1.57, 5.63, 4.37]], "Zn": [[1.45, 3.1, 10.52], [9.22, 7.97, 10.51], [8.03, 10.21, 1.84], [4.11, 8.05, 9.37], [5.68, 1.66, 5.62], [3.96, 9.61, 6.78], [9.6, 2.67, 0.83], [6.76, 7.83, 2.4], [6.62, 2.61, 1.08], [9.9, 6.42, 6.83], [2.31, 0.85, 1.97], [8.46, 5.38, 1.43], [8.03, 3.02, 3.86], [4.51, 2.8, 2.88], [3.86, 8.23, 1.54], [1.46, 7.75, 7.65], [0.01, 0.38, 4.09], [0.36, 0.53, 10.21], [0.28, 5.63, 9.93], [1.4, 4.51, 7.23], [0.59, 3.04, 3.17], [4.44, 6.52, 3.88], [6.56, 8.89, 10.0], [5.88, 7.23, 6.81], [9.5, 3.27, 8.61], [4.73, 10.3, 3.57], [3.95, 4.06, 6.15], [0.77, 6.58, 1.95], [0.6, 10.06, 6.62], [8.51, 9.19, 7.43], [2.92, 1.48, 5.1], [5.42, 5.51, 0.71], [7.28, 4.15, 6.85]]}}, "density": {"method": "The volume that VASP's r²SCAN+rVV10 gave after the learned potential's quench.", "known_error": "It was 4% from the measured density (root mean square) in 45 oxide glasses and dense films.", "g_per_cm3": 4.52}, "thermal_conductivity": {"method": "Calculated by the harmonic theory of Allen and Feldman, in r²SCAN+rVV10 without spin, by our plane-wave PAW DFT code. That relaxed the cell's atoms again at its volume, to 0.003 eV/Å, and found its force constants by perturbation theory, at 500 eV and Γ. They were interpolated to 4×4×4 wavevectors, with the long-ranged forces of the Born charges. A mode's diffusivity sums its couplings to the others by the heat flux, and we gave that sum's delta function a Gaussian's standard deviation of 1.1 meV, which is four spacings of the lower half of the modes. The modes have Bose–Einstein statistics, and the structure is frozen at every temperature. Anharmonicity, the long free paths of sound waves, any electrons' heat and a film's interfaces are left out.", "known_error": "It usually reads low, and it failed its check on films. For about 55 bulk oxide glasses at room temperature, it gave a median 0.8 of the measured value, and 0.65 to 1.1 for eight in ten. About a quarter of those were measured as diffusivities, which we multiplied by our own heat capacities. For 19 oxide and nitride films the median was 0.8 too, but that range was 0.5 to 1.6, and it predicted the changes between one laboratory's films no better than assuming none. In–Zn and In–Ga–Zn oxides read 0.45 to 0.75, and no oxide of Hf or Zr could be checked. Other temperatures are nearly unchecked, and the cold values can be much lower still, as Si₃N₄'s was at 100 K.", "at_300_k_w_per_m_k": 0.664, "along_x_y_and_z_at_300_k_w_per_m_k": [0.661, 0.64, 0.69], "by_temperature_w_per_m_k": {"100 K": 0.416, "150 K": 0.522, "200 K": 0.588, "250 K": 0.632, "300 K": 0.664, "400 K": 0.704, "500 K": 0.727, "600 K": 0.741}}, "dielectric_response": {"method": "Perturbation theory in r²SCAN+rVV10 by our DFT code, on a shifted 2×2×2 mesh, with the ions' part from the harmonic modes at Γ. One soft mode can dominate that part in a cell.", "known_error": "These weren't themselves checked against measurements. In 356 oxide cells both constants were a median 2% above those of a method in VASP, whose static constant erred by about 25% against measured oxides. That one was 1.6 to 1.8 times too high for five of nine films with much La or Zr, and only 0.4 to 0.6 of the four highest measured constants, those of Nb₂O₅, SrTa₂O₆, LaLuO₃ and a bismuth borate.", "electronic_dielectric_constant": 3.33, "static_dielectric_constant": 10.5, "mean_born_charges_e": {"O": -1.87, "Si": 3.16, "Zn": 2.06}}, "notes_on_the_results": {"remarks": ["1 of the 6 melts showed Bragg peaks at first, and ended amorphous only when cooled again, faster."]}, "run_times": ["r²SCAN+rVV10 relaxation, perturbation theory with a field and Allen–Feldman sums in our DFT code (99 atoms): 524 s on 16 vCPUs (AMD EPYC)."]}